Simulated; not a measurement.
{"formula": "AgScP2Se6", "space_group": "P-31c", "property": "point defect", "of": {"defect": "Ag vacancy"}, "method": {"name": "HSE06 supercell at one k-point, with the atoms held where r²SCAN+rVV10 left them after a search in PBEsol, and corrected for its size", "program": "VASP 6.6.1, with our DFT code for the band gap and the permittivities, and pydefect 0.10.1 for the correction", "known_error": "This sort of defect wasn't checked systematically, but donors' levels deeper than 0.1 eV were 0.3 eV from measured ones on average, and anion vacancies' 0.5 eV."}, "notes": ["Charges from +3 to −1 were calculated, in a supercell of 60 atoms whose images lie 11.2 Å apart. There, at one mean-value k-point, away from Γ, VASP relaxed eleven defect structures with PBEsol, and then, with r²SCAN+rVV10, the best at each charge that the defect held. A relaxation stops, often at its first step in the second functional, once it is predicted to gain under 4 meV more in the first or 8 meV in the second, and that gain is counted. One that runs out of steps may have up to 50 meV left. The size correction (after Kumagai and Oba) uses a static permittivity of 6.2 to 14.7 by axis.", "A shallow level's depth isn't the hybrid's own, since the model takes its mass and permittivity from the study in r²SCAN.", "The remaining notes are on the crystal's structure and ground state.", "r²SCAN+rVV10 puts Cu's and Ag's filled d levels too high, so such a compound's gap is typically 0.6 to 1.1 eV too narrow, and can close."], "caution": "Some of these results are doubtful; see the notes after them.", "structure": {"cell": {"a": 6.465, "c": 13.42}, "sites": [["Ag", "2c", "1/3", "2/3", 0.25], ["Sc", "2a", 0, 0, 0.25], ["P", "4f", "1/3", "2/3", 0.6668], ["Se", "12i", 0.0212, 0.3308, 0.6194]], "relaxed_in": "r²SCAN+rVV10", "starting_structure": "a calculated one from the Materials Project"}, "values": {"host_band_gap_eV": 2.39, "stable_charges": [0, -1], "transition_levels": [{"charges": "0/-1", "above_valence_band_eV": 0.13, "below_conduction_band_eV": 2.26, "kind": "shallow acceptor"}]}, "ground_state": {"method": "r²SCAN+rVV10", "program": "our DFT code", "energy_above_hull_meV_per_atom": 0, "magnetic_order": "none"}, "notes_on_the_results": {"notes": ["From another starting structure this defect rearranged the whole cell, so a lower form exists, its energies are upper limits, and its levels may be wrong.", "VASP then ran HSE06 on two of the defect's structures and on the perfect cell, with the atoms held. Those are the states that were stable in r²SCAN or might become so, and the hybrid hasn't tested any other charge. The valence-band top is the perfect cell's highest level, moved by r²SCAN's step from its k-point to the true top, and the gap of 2.4 eV is HSE06's by our DFT code.", "As the Fermi level rises through the gap, the defect's charge goes from 0 to −1. (0/−1) is shallow: no deeper state of its hole was found, and a hydrogen-like model with a calculated band mass of 1.1 free-electron masses binds it by roughly 0.13 eV. No positive state was found to be stable in the gap.", "Counting from the valence-band top, the study from r²SCAN+rVV10's energies, in the same gap, has (0/−1) shallow, about 0.13 eV from the valence-band top by a hydrogen-like model.", "At a charge of −1, its 6 nearest Se (at first 2.89 Å away) move about 0.05 Å inwards.", "In HSE06 some of the charge is in a band at a charge of 0, so that state is left out.", "These further numbers aren't settled. A state at a charge of 0 isn't counted, since some of the charge is in a band. If it is counted, then by HSE06's own states, at 0 and −1, (0/−1) lies 0.28 eV above the valence-band top. The energy of so spread a hole depends on the cell. At its one k-point, the perfect crystal's highest filled level lies 0.08 eV below the valence-band top, and the hole gains up to 0.09 eV by exchange with itself.", "The remark that a lower form exists rests on a run at a charge of −3, beyond the charges that were calculated here. So a further charge may be stable, but that doesn't show a lower form at any of these."]}, "run_times": {"this_property": ["Our DFT code, r²SCAN single point, 2 runs (20 atoms): 22 s (32 k-points) and 36 s (108 k-points) on 4 vCPUs (AMD EPYC).", "Our DFT code, r²SCAN single point with band energies, 3 runs (20 atoms, 32 k-points): from 12 s (bands at 40 k-points) to 18 s (bands at 45 k-points) on 16 vCPUs (AMD EPYC), summing to 43 s.", "Our DFT code, r²SCAN single point with band energies (20 atoms, 48 k-points, bands at 4 k-points): 37 s on 4 vCPUs (AMD EPYC).", "Our DFT code, HSE06 single point with band energies (20 atoms, 32 k-points, bands at 3 k-points): 3.2 min on 16 vCPUs (AMD EPYC).", "Our DFT code, r²SCAN DFPT Γ-point phonons, permittivity and Born charges with their ground state (20 atoms, 48 k-points, further k-points of its own for the field's response): 2.1 min on 16 vCPUs (AMD EPYC).", "pydefect, finite-size charge corrections, 11 runs: 2 to 3 s each on 4 vCPUs, summing to 29 s.", "Its runs, timed or not, include those on the perfect crystal, and the semilocal search for the defect's structures."]}}